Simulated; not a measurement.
{"formula": "MgCrF5", "space_group": "P2_1/c", "property": "relaxed structure and formation energy", "method": {"name": "r²SCAN+U (U = 1 eV on Cr)", "program": "dft", "known_error": "On oxides and halides with a U in our tests, it missed measured formation enthalpies by 0.03 eV per atom and volumes by 1% on average. Its competing phases and elements may have used any of our builds. Put on one zero, their energies agreed within 0.13 meV per atom in nine of ten, but about one magnetic run in fifty ended in another state."}, "notes": ["The hull is built from a list of measured and predicted phases of these elements, in the same method. Most of those were relaxed by a learned potential and then loosely by DFT, which in a few left the potential's cell as it was.", "The energies of the metals with a U, and of O₂, F₂ and Cl₂, each have a shift that is fitted to measured formation enthalpies.", "In our tests on fluorides of Cr and Co, the method favoured the metal's higher valence by about 0.2 eV per metal atom, which bears on the energy above the hull.", "A label such as F1 counts that element's sites, in the structure's order.", "The formation energy is relative to hcp Mg, Cr's fitted energy and F₂'s fitted energy.", "In our tests on five chlorides and bromides, the gap in r²SCAN with a U was up to 1.5 eV too narrow. We have tested no fluoride, whose gap may be several eV too narrow.", "r²SCAN+U can choose the wrong magnetic order, or give one to a crystal that really has none."], "caution": "Some of these results are doubtful; see the notes after them.", "values": {"formation_energy_eV_per_atom": -3.334, "energy_above_hull_meV_per_atom": 55, "band_gap_eV": 3.14, "gap_is_direct": true, "least_direct_gap_eV": 3.14, "density_g_per_cm3": 3.44, "volume_Å3_per_atom": 11.83, "magnetic_order": "ferromagnetic", "kind_of_order_is_decided_in_this_method": false, "net_moment_μB_per_formula_unit": 3.0, "dimensions_of_bonding": 3, "is_polar": false, "nearest_neighbours_Å": {"Cr–F": 1.86, "Mg–F": 1.92}, "neighbours": {"Mg": "6 F at 1.92 to 2.33 Å [1 more F at 2.79 Å]", "Cr": "6 F at 1.86 to 1.95 Å [CrF₆ octahedron, angles 81 to 99°]", "F1, F3 and F5": "1 Cr at 1.86 to 1.91 Å and 1 Mg at 1.92 to 1.97 Å", "F2": "1 Cr at 1.92 Å and 2 Mg at 2.01 and 2.10 Å", "F4": "2 Cr at 1.94 and 1.95 Å (139° apart) and 1 Mg at 2.33 Å"}, "shortest_distances_of_other_pairs_Å": {"Mg–Mg": 3.27, "Mg–Cr": 3.28, "Cr–Cr": 3.64}, "lowest_mixture_of_other_formulas": [{"formula": "CrF3", "space_group": "R-3c", "share_of_atoms": 0.571, "formation_energy_eV_per_atom": -3.044, "structure_is_from": "the Materials Project"}, {"formula": "MgF2", "space_group": "P4_2/mnm", "share_of_atoms": 0.429, "formation_energy_eV_per_atom": -3.849, "structure_is_from": "the Materials Project"}], "energy_above_that_mixture_meV_per_atom": 55}, "structure": {"cell": {"a": 5.025, "b": 9.589, "c": 7.275, "beta": 109.16}, "sites": [["Mg", "4e", 0.0214, 0.0099, 0.2287], ["Cr", "4e", 0.399, 0.2425, 0.6233], ["F", "4e", 0.0931, 0.1174, 0.5986], ["F", "4e", 0.1467, 0.1068, 0.0114], ["F", "4e", 0.2857, 0.6402, 0.3391], ["F", "4e", 0.3582, 0.1821, 0.3615], ["F", "4e", 0.3649, 0.593, 0.7719]], "relaxed_in": "r²SCAN+U (U = 1 eV on Cr)", "before_relaxation": {"source": "a guess, made by putting other elements into a known structure and scaling its cell", "space_group": "P2_1/c", "cell": {"a": 5.314, "b": 9.75, "c": 7.353, "beta": 110.02}, "sites": [["Mg", "4e", 0.0269, 0.0178, 0.254], ["Cr", "4e", 0.3969, 0.2464, 0.6004], ["F", "4e", 0.1136, 0.1184, 0.5552], ["F", "4e", 0.1452, 0.1126, 0.0076], ["F", "4e", 0.3278, 0.6368, 0.3587], ["F", "4e", 0.3501, 0.2065, 0.3379], ["F", "4e", 0.3786, 0.6036, 0.8122]]}}, "notes_on_the_results": {"notes": ["DFT reaches this structure both by itself and after a learned potential has taken the relaxation's first steps. No distortion of lower symmetry was looked for, except any that an order of spins or orbitals brings, so the crystal may be unstable against one.", "Through its 6 F, Mg shares edges with 1 Mg and 1 Cr, and corners with 5 Cr. Through its 6 F, Cr shares an edge with 1 Mg, and corners with 5 Mg and 2 Cr (Cr–F–Cr 139°).", "Another structure of this formula, one built by analogy with a form of BaCrF₅, in space group P2_12_12_1, lies 12 meV per atom below the crystal. That structure has a formation energy of −3.346 eV per atom and 11.4 Å³ per atom, and is listed with 28 atoms in its primitive cell. On its own mesh of k-points, that structure's gap is 3.6 eV in r²SCAN+U (a full calculation may find another magnetic order, and a gap that differs by about 1 eV).", "The magnetic order is undecided, since the lowest states are too close to rank with confidence.", "The gap depends on the order: in r²SCAN+U and on the same k-points, another state, with opposed spins and no net moment, has a gap that is 0.10 eV wider.", "Occupations of the d shells' natural orbitals, out of 1 for each spin, with U = 1 eV on Cr: Cr, majority 0.97 × 3, 0.25, 0.22 and minority 0.20, 0.18, 0.10, 0.08 × 2.", "The band gap is direct, at the zone-boundary point k = (0.5, 0, 0). Both edges of the gap belong to the majority spin. Here k is in the reciprocal axes of the conventional cell."]}, "run_times": {"relaxation_and_ground_state": ["The learned potential PET-OMat, first guess at the structure, which DFT may not use (28 atoms): 17 s on 4 vCPUs (AMD EPYC).", "r²SCAN+U single point, 19 runs (spin-polarised): from 7 s (28 atoms, 36 k-points) to 83 s (28 atoms, 120 k-points) on 16 vCPUs, summing to 6.1 min.", "r²SCAN+U single point, 6 runs (28 atoms, light settings): from 14 s (24 k-points) to 25 s (24 k-points, spin-polarised) on 4 vCPUs (AMD EPYC), summing to 2.0 min.", "r²SCAN+U relaxation, 2 runs (28 atoms, spin-polarised, 6 steps): 13 s (20 k-points) and 21 s (36 k-points) on 16 vCPUs (AMD EPYC).", "r²SCAN+U single point with band energies, 3 runs (28 atoms, 120 k-points, spin-polarised): from 24 s (bands at 15 k-points) to 50 s (bands at 46 k-points) on 16 vCPUs (AMD EPYC), summing to 2.0 min.", "Together these used 2.5 vCPU-hours."]}}